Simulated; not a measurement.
{"material": "amorphous Ga₅₃In₂₆Zn₂₁ oxide", "family": "amorphous oxide semiconductors", "design": {"base": "Ga", "second": "Zn", "second_percent": 21, "third": "In", "third_percent": 26, "fourth": null, "fourth_percent": 0}, "nominal_atomic_percent": {"Ga": 22.13, "In": 10.86, "O": 58.25, "Zn": 8.77}, "method": "One cell of this glass, which learned potentials quenched from the melt and DFT then relaxed. One cell's values scatter about the glass's. Springs kept the hot anions from pairing. So fast a quench leaves more disorder than a real glass has, and the composition may really crystallise or unmix. VASP then calculated the cells in r²SCAN+rVV10 at one k-point, without spin. A cell counts as relaxed if no force is over 0.15 eV/Å. A learned potential proposes how the ions follow a strain or a field, and directions in which it slides are pinned. That can leave one cell's modulus a fifth too high. The moduli are Voigt's averages, an upper bound. Neighbours are counted within 1.32 times the cation's usual distance to its three nearest anions, and their means are over the cations. The mean bond length averages each kind of bond's median. The formation energy is from the elements' crystals and molecules, whose runs had their own cutoff and k-meshes, with no correction. The electrons' responses are plain r²SCAN's. ε∞ is from our DFT code, by perturbation theory on a 3×3×3 mesh, with the cells as VASP had relaxed them. The ions' part of κ is VASP's, with Born charges from a finite field at one k-point. The spectrum is VASP's, of independent electrons on a 3×3×3 mesh, with the empty bands raised by HSE06's shift. Tauc's line is fitted where α is 30,000 to 200,000 per cm, and no gap is given where it ends well below the cells' lowest transitions. The index is at 633 nm, from our DFT code's ε∞, with that spectrum's dispersion.", "check_against_measurements": {"summary": "Against measurements on dense films and bulk glasses of oxides and oxynitrides, this method's mean error, and its root-mean-square error in a change, were: density 1% low and 5% (45 cases); Young's modulus 18% low and 21% (29 cases); index 1% high and 3% (34 cases); dielectric constant κ 3% low and 37% (76 cases); Tauc gap 13% low and 23% (31 cases, and 1 with no value). Over amorphous materials of all sorts, they were 1% high and 2% for 50 bond lengths, and 1% high and 13% for 53 coordination numbers. No formation energy or thermal conductivity was compared. Those cases had ε∞ from VASP's finite field at one k-point, so the index and κ with our DFT code's ε∞ haven't been compared with measurements.", "properties": {"density": {"bar": "met", "least_change_taken_as_resolved": "12%"}, "Young's modulus": {"bar": "missed, with an error in a change of 21% (23% among films), against a bar of 11% and 64% for predicting no change", "least_change_taken_as_resolved": "26%"}, "refractive index": {"bar": "missed, with an error in a change of 4.1% among films, against a bar of 3.5% and 19% for predicting no change", "least_change_taken_as_resolved": "7%"}, "dielectric constant κ": {"bar": "missed, with an error in a change of 37% (45% among films), against a bar of 15% and 90% for predicting no change", "least_change_taken_as_resolved": "57%"}, "mean bond length": {"bar": "missed, with an error in a change of 2.7% among films, against a bar of 2% and 22% for predicting no change", "least_change_taken_as_resolved": "4%"}, "mean coordination number": {"bar": "missed, with an error in a change of 13% (15% among films), against a bar of 10% and 69% for predicting no change", "least_change_taken_as_resolved": "17%"}}}, "atoms_in_the_cell": {"Ga": 23, "In": 11, "O": 60, "Zn": 9}, "density_g_per_cm3": 5.717, "youngs_modulus_gpa": 113.394, "mean_coordination": 4.767, "mean_bond_length_angstrom": 1.98, "formation_energy_ev_per_atom": -1.862, "static_dielectric_constant": 12.64, "refractive_index": 2.017, "bulk_modulus_gpa": 115.566, "shear_modulus_gpa": 42.423, "electronic_dielectric_constant": 3.902, "hse06_gap_between_levels_at_gamma_ev": 2.762, "failures": [], "structure_from_the_learned_potential": {"cubic_cell_side_angstrom": 10.891, "positions_angstrom": {"Ga": [[0.808, 0.06, 0.823], [5.35, 7.422, 0.211], [7.388, 6.377, 2.017], [6.17, 6.518, 5.836], [0.274, 1.893, 8.837], [6.231, 4.12, 4.326], [7.813, 8.05, 9.138], [1.819, 6.419, 1.505], [5.914, 10.742, 10.036], [1.843, 7.833, 6.293], [8.228, 3.879, 7.146], [8.086, 0.9, 7.829], [5.027, 1.403, 3.988], [10.414, 0.257, 3.306], [9.078, 5.31, 4.786], [8.564, 9.485, 0.89], [6.802, 1.445, 1.643], [3.682, 1.653, 1.088], [4.19, 3.334, 9.339], [0.101, 10.733, 6.451], [1.34, 3.632, 10.692], [1.303, 4.98, 4.388], [10.056, 5.815, 0.362]], "In": [[2.073, 1.715, 3.961], [0.277, 5.407, 7.769], [10.648, 8.135, 3.379], [8.749, 8.596, 5.949], [10.854, 8.35, 9.004], [3.551, 4.093, 6.315], [9.872, 3.107, 2.343], [7.81, 0.6, 4.721], [4.783, 8.478, 8.104], [2.735, 9.417, 3.197], [3.09, 9.279, 10.8]], "O": [[1.083, 9.643, 10.282], [3.977, 7.527, 9.838], [9.8, 4.562, 6.444], [2.027, 3.417, 5.104], [7.627, 5.253, 3.482], [7.93, 4.415, 8.807], [5.918, 0.299, 5.558], [9.141, 8.719, 10.245], [4.957, 5.542, 4.76], [8.187, 2.561, 0.988], [5.064, 2.926, 5.399], [2.979, 2.714, 10.624], [6.787, 6.894, 10.106], [9.807, 10.816, 1.301], [1.605, 5.848, 6.014], [1.59, 7.18, 8.139], [7.48, 10.884, 0.283], [4.073, 10.339, 9.192], [5.545, 6.598, 7.526], [0.631, 1.665, 2.424], [2.419, 5.633, 3.064], [4.619, 8.518, 3.591], [8.354, 5.396, 0.831], [9.011, 10.705, 6.618], [10.491, 6.296, 9.575], [2.85, 7.941, 1.543], [5.353, 1.321, 0.431], [5.272, 9.268, 0.541], [3.54, 0.19, 4.33], [7.301, 4.943, 5.856], [0.765, 9.826, 2.533], [0.83, 3.646, 8.837], [10.773, 4.141, 0.795], [5.582, 4.14, 10.143], [2.72, 0.061, 1.202], [0.013, 6.935, 1.629], [6.493, 1.084, 8.664], [3.948, 2.21, 7.842], [1.585, 8.147, 4.463], [9.377, 1.541, 8.918], [9.122, 1.616, 3.59], [0.577, 0.535, 4.882], [7.757, 8.247, 2.016], [3.558, 4.738, 8.253], [2.128, 5.368, 0.031], [0.505, 1.637, 10.651], [6.406, 0.156, 2.971], [10.481, 4.59, 3.746], [9.282, 9.765, 4.121], [1.135, 0.785, 7.685], [0.321, 8.98, 6.867], [3.536, 8.747, 6.496], [6.561, 9.351, 8.752], [3.755, 2.306, 2.785], [9.583, 7.062, 4.791], [8.96, 7.691, 7.777], [7.743, 2.213, 6.506], [6.704, 8.23, 5.501], [5.542, 6.446, 1.754], [6.414, 2.597, 3.266]], "Zn": [[2.966, 0.589, 8.185], [4.18, 6.592, 3.231], [7.472, 3.924, 10.652], [6.23, 5.446, 8.862], [5.63, 1.694, 6.956], [2.765, 6.136, 9.28], [4.982, 9.458, 5.277], [9.142, 1.219, 10.802], [6.0, 9.231, 2.407]]}}, "structure_relaxed_by_dft": {"cubic_cell_side_angstrom": 10.864, "positions_angstrom": {"Ga": [[0.812, 0.068, 0.825], [5.347, 7.399, 0.221], [7.373, 6.35, 2.02], [6.159, 6.518, 5.821], [0.265, 1.893, 8.791], [6.206, 4.106, 4.324], [7.804, 8.028, 9.097], [1.812, 6.387, 1.483], [5.899, 10.727, 10.02], [1.849, 7.821, 6.274], [8.209, 3.85, 7.145], [8.03, 0.88, 7.814], [5.009, 1.406, 3.999], [10.383, 0.26, 3.284], [9.047, 5.288, 4.791], [8.556, 9.461, 0.881], [6.797, 1.438, 1.652], [3.677, 1.651, 1.097], [4.181, 3.296, 9.304], [0.085, 10.696, 6.426], [1.335, 3.609, 10.661], [1.286, 4.961, 4.366], [10.022, 5.796, 0.353]], "In": [[2.063, 1.718, 3.959], [0.283, 5.395, 7.744], [10.611, 8.11, 3.361], [8.73, 8.569, 5.933], [10.848, 8.33, 8.973], [3.542, 4.201, 6.243], [9.841, 3.101, 2.332], [7.791, 0.597, 4.718], [4.781, 8.482, 8.086], [2.723, 9.4, 3.188], [3.091, 9.248, 10.781]], "O": [[1.093, 9.622, 10.253], [3.979, 7.514, 9.813], [9.787, 4.528, 6.434], [2.014, 3.407, 5.101], [7.6, 5.234, 3.488], [7.888, 4.4, 8.8], [5.896, 0.317, 5.56], [9.138, 8.735, 10.184], [4.915, 5.541, 4.766], [8.177, 2.555, 0.989], [5.025, 2.938, 5.388], [2.962, 2.676, 10.59], [6.788, 6.876, 10.086], [9.784, 10.8, 1.304], [1.649, 5.821, 6.0], [1.611, 7.177, 8.12], [7.473, 0.002, 0.279], [4.071, 10.307, 9.183], [5.53, 6.607, 7.512], [0.643, 1.668, 2.402], [2.412, 5.586, 3.04], [4.603, 8.503, 3.588], [8.33, 5.355, 0.838], [8.981, 10.661, 6.615], [10.476, 6.283, 9.544], [2.856, 7.908, 1.546], [5.347, 1.322, 0.438], [5.28, 9.252, 0.546], [3.519, 0.184, 4.333], [7.271, 4.927, 5.862], [0.758, 9.788, 2.521], [0.839, 3.642, 8.799], [10.764, 4.139, 0.808], [5.547, 4.131, 10.147], [2.728, 0.046, 1.219], [0.007, 6.924, 1.615], [6.45, 1.121, 8.663], [3.909, 2.175, 7.822], [1.586, 8.107, 4.439], [9.331, 1.576, 8.869], [9.093, 1.624, 3.583], [0.576, 0.529, 4.861], [7.773, 8.213, 2.02], [3.596, 4.725, 8.214], [2.145, 5.339, 0.015], [0.481, 1.635, 10.612], [6.403, 0.14, 2.98], [10.441, 4.57, 3.736], [9.247, 9.742, 4.11], [1.122, 0.746, 7.671], [0.298, 8.934, 6.831], [3.515, 8.769, 6.494], [6.575, 9.359, 8.704], [3.747, 2.314, 2.791], [9.573, 7.037, 4.791], [8.938, 7.613, 7.736], [7.708, 2.195, 6.47], [6.687, 8.231, 5.475], [5.527, 6.422, 1.768], [6.409, 2.586, 3.265]], "Zn": [[2.952, 0.557, 8.155], [4.142, 6.588, 3.217], [7.426, 3.901, 10.638], [6.187, 5.429, 8.846], [5.591, 1.722, 6.942], [2.791, 6.11, 9.244], [4.948, 9.469, 5.259], [9.123, 1.223, 10.757], [6.004, 9.191, 2.422]]}}, "run_times": ["r²SCAN response to a field in our DFT code, 4 runs (98 to 103 atoms): 26 to 32 s each on one H100."]}